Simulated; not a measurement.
{"step": "Al(CH3)3F* → Al(CH3)2F* + CH3*", "face": "γ-TiAl(110)", "about": "Part of a network of reactions for the thermal atomic layer deposition of TiAl on itself. The slab was cut from the crystal at rev-vdW-DF2's lattice (a = 2.808, c = 4.064 Å), and is 8.4 Å thick, with its lowest 57% of atoms held and Al outermost. Its indices are those of the usual four-atom cell, whose a is √2 times that one. In rev-vdW-DF2 it had the lowest surface energy, by only 1 to 3%, of 8 endings of 5 low-index faces that aren't polar, each in its smallest cell, at chemical potentials midway between those of the film's equilibria with its two neighbouring solids. In rev-vdW-DF2's tests of this slab with Cl, CO and an adatom, a finer k-mesh than the energies' moved an energy of adsorption by up to 0.02 eV (1.3%), a wider cell (where the site was the same) by 0.02 eV (1.4%), and more held layers by 0.09 eV (6.0%), where the percentages are of those energies' mean size. The film is taken to be this form of the crystal, though it may grow in another, or be amorphous. The clean slab has no moment in rev-vdW-DF2, but r²SCAN+rVV10 has a magnetic state that is 5 meV an atom lower, which isn't used.", "method": "Plane-wave PAW DFT in our DFT code. rev-vdW-DF2 made the structures and vibrations, from starts that learned potentials proposed, and r²SCAN+rVV10, optB88-vdW and RPBE are single points on those structures. optB88-vdW is close kin to rev-vdW-DF2, so their agreement shows little, and RPBE has no dispersion, so it binds large fragments too weakly. A star marks what is adsorbed. Each fragment is alone in its cell on a clean face, where a film that grows is crowded and rough. Energies are electronic, with no zero-point energy unless they say so. The slab is Al48Ti36, with its lowest 48 atoms held, in a cell of 1.37 nm² by 27.5 Å, with a dipole correction. Its k-mesh is 2×2 shifted for structures and 3×3 for energies, which are extrapolated from a Gaussian smearing of 0.2 eV. Each energy had a search for lower electronic states. rev-vdW-DF2's also tested for a magnet, and the other methods have spin only where it found one. Wavenumbers are with the slab held still, so by the reduced mass the stretch of a bond to one of its atoms is too low, by up to about half where that atom is much the lighter. Reactants and products are each at their lowest found, and apart, from runs that aren't among those timed here. Atoms count as bonded within 1.22 times the sum of their covalent radii plus 0.1 Å, and hollows of different stacking aren't told apart.", "search": "The learned potential PET-MAD began 18 scans and 40 guesses with the bonds half made, and refined the lowest, which it also tried at 24 other places. Another learned potential climbed from 32 copies of the lowest tops. DFT tried 1 of the lowest paths, and a lower one may exist. Moves between sites and conformers are taken to be faster than the step. One calculator jumped between all these structures, which is the likely cause of any warning on its trajectory's energy.", "known_errors": ["Against 15 barriers of small molecules on Ru, Rh, Ir and NiAl, derived from measurements (three are those of functionals that match molecular beams, one of them RPBE), the mean absolute error was 0.41 eV (46% of the mean size) in rev-vdW-DF2, 0.50 (55%) in r²SCAN+rVV10, 0.35 (39%) in optB88-vdW and 0.16 (18%) in RPBE. On average rev-vdW-DF2 put the 7 from the gas 0.56 eV (77%) too low, the 5 splittings on the surface 0.29 eV (31%) too low and the 3 recombinations 0.28 eV (22%) too high. In rev-vdW-DF2, 29 differences between them of over 0.2 eV (0.87 on average) were 58% off, and 86% had the right sign. So rev-vdW-DF2 missed our pass mark (0.2 eV and 25%, with differences under 50% off and 85% right in sign). RPBE met it. Trends between faces are barely tested. No measured case had a halogen, a precursor or a large ligand, or was on Mo or a silicide.", "In all 26 whole reactions that were checked against tabulated enthalpies (of metal halides, carbonyls and RuO₄), all four methods put the way from the gaseous precursor to the film too far uphill, by a mean 1.6 to 1.9 eV a molecule (47% to 57% of the mean size). Their spread doesn't show this error, and how it's shared among the steps is unknown.", "A random 162 steps were searched again on PET-MAD alone, about three times as hard and from another seed. In rev-vdW-DF2 its top was over 0.1 eV lower (about 14% of a typical barrier) in 24, and that much higher in 11. Only 10 of the lower ones were converged saddles that lead to the products, and those were at most 0.5 eV lower.", "As a test of the program alone, VASP made r²SCAN+rVV10 single points on the same structures for 1099 steps of smaller fragments without spin. Its barriers differed from our DFT code's by a mean 0.004 eV (0.6% of their mean size), and by at most 0.03."], "outcome": "The top is a saddle that was converged on DFT's forces, with a negative curvature along its mode. DFT relaxations from its two sides gave the structures before and after it. Those could stop at 0.05 eV/Å, so either may be a shelf and no true minimum.", "top_above_the_reactants_eV": {"rev-vdW-DF2": 0.15, "r²SCAN+rVV10": 0.13, "optB88-vdW": 0.18, "RPBE": 0.33, "range": "0.20 eV, 101% of their mean size (0.05 eV without RPBE)"}, "reaction_energy_eV": {"rev-vdW-DF2": -0.36, "r²SCAN+rVV10": -0.45, "optB88-vdW": -0.26, "RPBE": -0.21, "range": "0.24 eV, 75% of their mean size (0.19 eV without RPBE)", "signs": "agree"}, "rates": {"about": "By transition-state theory, at kT/h over the highest in free energy of the top and the two sides, with no tunnelling, diffusion or count of equivalent paths. Where two fragments meet, a constant is per site, and is to be multiplied by both coverages. The adsorbate's atoms vibrate harmonically on a rigid slab, with imaginary modes and those under 50 cm⁻¹ raised to that, which understates the entropy of what is loosely bound.", "°C": [200, 300, 400], "forward": {"rev-vdW-DF2_zero_point_change_to_the_top_eV": 0.02, "rev-vdW-DF2_prefactor_over_the_top_at_300_°C_per_s": "7.7e+11", "log10_rate_constant_per_s": {"rev-vdW-DF2": [10.1, 10.4, 10.6], "r²SCAN+rVV10": [10.2, 10.5, 10.7], "optB88-vdW": [9.7, 10.1, 10.4], "RPBE": [8.2, 8.8, 9.3], "range": [2.0, 1.7, 1.4], "range_without_RPBE": [0.5, 0.4, 0.3]}}, "backward": {"rev-vdW-DF2_zero_point_change_to_the_top_eV": 0.02, "rev-vdW-DF2_prefactor_over_the_top_at_300_°C_per_s": "2.6e+12", "log10_rate_constant_per_s": {"rev-vdW-DF2": [6.8, 7.8, 8.5], "r²SCAN+rVV10": [6.0, 7.1, 7.9], "optB88-vdW": [7.5, 8.3, 8.9], "RPBE": [6.4, 7.4, 8.2], "range": [1.5, 1.2, 1.0], "range_without_RPBE": [1.5, 1.2, 1.0]}}}, "in_rev-vdW-DF2": {"apart": {"Al(CH3)3F*": "F to 1 Al", "Al(CH3)2F*": "Al to 4 Al and 1 Ti; C to 1 Al; F to 1 Al", "CH3*": "C to 1 Al"}, "along_the_path": {"before": {"eV_against_the_top_on_the_structures_mesh": -0.07, "parting_Al1–C10_Å": 2.18, "bonded": "C to 1 Al; F to 1 Al"}, "top": {"eV_against_the_top_on_the_structures_mesh": 0.0, "parting_Al1–C10_Å": 2.45, "bonded": "Al to 1 Al; C to 1 Al; F to 1 Al"}, "after": {"eV_against_the_top_on_the_structures_mesh": -0.1, "parting_Al1–C10_Å": 3.08, "bonded": "Al to 2 Al; C to 1 Al; F to 1 Al"}}, "at_the_top": {"bonds_to_the_slab_Å": {"Al1–Al(s)": [3.02], "C10–Al(s)": [2.1], "F14–Al(s)": [1.83]}, "own_bonds_Å": {"Al1–C2": 1.97, "Al1–C6": 1.96, "Al1–C10": 2.45, "Al1–F14": 1.86}, "bader_charge_e": -1.03, "bader_charges_e": {"Al1": 2.26, "C2": -0.71, "C6": -0.7, "C10": -0.85, "F14": -0.99}, "work_function_eV": {"clean": 4.29, "with_it": 4.39}, "largest_move_of_a_slab_atom_Å": 0.34, "wavenumbers_cm-1": "48i 46 70 72 83 107 117 128 157 186 191 215 227 337 379 446 538 555 590 628 663 691 694 707 1181 1183 1188 1374 1395 1401 1403 1405 1414 2904 2920 2922 2956 2986 2989 2996 3009 3021", "structure_Å": "Al1 0.00 0.00 2.68; C2 0.04 1.82 3.42; H3 1.08 2.14 3.61; H4 -0.40 2.57 2.75; H5 -0.50 1.87 4.38; C6 -0.04 -1.74 3.58; H7 0.94 -1.94 4.05; H8 -0.81 -1.80 4.37; H9 -0.23 -2.57 2.87; C10 -2.43 -0.12 2.35; H11 -2.12 0.49 3.22; H12 -2.63 -1.15 2.70; H13 -3.40 0.33 2.08; F14 1.71 -0.09 1.95; Al(s) -1.89 -0.08 0.33; Al(s) 2.08 -0.09 0.15"}}, "run_times": ["a search for a fragment's poses with the learned potential PET-MAD (98 atoms): 726 s on 16 vCPUs (AMD EPYC).", "a search for a step's saddles with the learned potential PET-MAD (98 atoms): 1,981 s on 16 vCPUs (AMD EPYC).", "rev-vdW-DF2 search for a saddle and its ends in our DFT code, with the learned potential PET-MAD choosing the steps (98 atoms): 368 s on 16 vCPUs (AMD EPYC).", "rev-vdW-DF2 relaxation of a slab in our DFT code (84 atoms): 24 s on 16 vCPUs (AMD EPYC).", "rev-vdW-DF2 single point on a slab in our DFT code, with a search for lower electronic states, 3 runs (84 to 98 atoms): 22 to 547 s each on 16 vCPUs (AMD EPYC, Intel Xeon).", "r²SCAN+rVV10 single point on a slab in our DFT code, with a search for lower electronic states, 2 runs (84 to 98 atoms): 122 to 158 s each on 16 vCPUs (AMD EPYC).", "optB88-vdW single point on a slab in our DFT code, with a search for lower electronic states, 2 runs (84 to 98 atoms): 37 to 80 s each on 16 vCPUs (AMD EPYC, Intel Xeon).", "RPBE single point on a slab in our DFT code, with a search for lower electronic states, 2 runs (84 to 98 atoms): 27 to 41 s each on 16 vCPUs (AMD EPYC).", "searches for saddles and their ends with a learned potential, and not DFT (98 atoms): 9 s on one shared H100.", "rev-vdW-DF2 force constants of an adsorbate by finite differences in our DFT code, 3 runs (98 atoms): 436 to 547 s each on 16 vCPUs (AMD EPYC)."]}